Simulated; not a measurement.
{"step": "CH3CH* → CH3C* + H*", "face": "RuAl(110)", "about": "Part of a network of reactions for the thermal atomic layer deposition of RuAl on itself. The slab was cut from the crystal at rev-vdW-DF2's lattice (a = 2.993 Å), and is 6.3 Å thick, with its lowest 50% of atoms held and Al and Ru outermost. In rev-vdW-DF2 its surface energy is 42% above that of the lowest face that was tried, (100), at chemical potentials midway between those of the film's equilibria with its two neighbouring solids. In rev-vdW-DF2's tests of this slab with Cl, CO and an adatom, a finer k-mesh than the energies' moved an energy of adsorption by up to 0.007 eV (0.4%), a wider cell (where the site was the same) by 0.01 eV (0.6%), and more held layers by 0.05 eV (2.7%), where the percentages are of those energies' mean size. The clean slab has no moment in rev-vdW-DF2, but r²SCAN+rVV10 has a magnetic state that is 1 meV an atom lower, which isn't used.", "method": "Plane-wave PAW DFT in our DFT code. rev-vdW-DF2 made the structures and vibrations, from starts that learned potentials proposed, and r²SCAN+rVV10, optB88-vdW and RPBE are single points on those structures. optB88-vdW is close kin to rev-vdW-DF2, so their agreement shows little, and RPBE has no dispersion, so it binds large fragments too weakly. A star marks what is adsorbed. Each fragment is alone in its cell on a clean face, where a film that grows is crowded and rough. Energies are electronic, with no zero-point energy unless they say so. The slab is Al32Ru32, with its lowest 32 atoms held, in a cell of 1.01 nm² by 22.5 Å, with a dipole correction. Its k-mesh is 2×2 shifted for structures and 3×3 for energies, which are extrapolated from a Gaussian smearing of 0.2 eV. Each energy had a search for lower electronic states. rev-vdW-DF2's also tested for a magnet, and the other methods have spin only where it found one. Wavenumbers are with the slab held still, so by the reduced mass the stretch of a bond to one of its atoms is too low, by up to about half where that atom is much the lighter. Reactants and products are each at their lowest found, and apart, from runs that aren't among those timed here. Atoms count as bonded within 1.22 times the sum of their covalent radii plus 0.1 Å, and hollows of different stacking aren't told apart.", "search": "The learned potential PET-MAD began 18 scans and 40 guesses with the bonds half made, and refined the lowest, which it also tried at 24 other places. Another learned potential climbed from 32 copies of the lowest tops. DFT tried 4 of the lowest paths, and a lower one may exist. Moves between sites and conformers are taken to be faster than the step. One calculator jumped between all these structures, which is the likely cause of any warning on its trajectory's energy.", "known_errors": ["Against 15 barriers of small molecules on Ru, Rh, Ir and NiAl, derived from measurements (three are those of functionals that match molecular beams, one of them RPBE), the mean absolute error was 0.41 eV (46% of the mean size) in rev-vdW-DF2, 0.50 (55%) in r²SCAN+rVV10, 0.35 (39%) in optB88-vdW and 0.16 (18%) in RPBE. On average rev-vdW-DF2 put the 7 from the gas 0.56 eV (77%) too low, the 5 splittings on the surface 0.29 eV (31%) too low and the 3 recombinations 0.28 eV (22%) too high. In rev-vdW-DF2, 29 differences between them of over 0.2 eV (0.87 on average) were 58% off, and 86% had the right sign. So rev-vdW-DF2 missed our pass mark (0.2 eV and 25%, with differences under 50% off and 85% right in sign). RPBE met it. Trends between faces are barely tested. No measured case had a halogen, a precursor or a large ligand, or was on Mo or a silicide.", "A random 162 steps were searched again on PET-MAD alone, about three times as hard and from another seed. In rev-vdW-DF2 its top was over 0.1 eV lower (about 14% of a typical barrier) in 24, and that much higher in 11. Only 10 of the lower ones were converged saddles that lead to the products, and those were at most 0.5 eV lower.", "As a test of the program alone, VASP made r²SCAN+rVV10 single points on the same structures for 1099 steps of smaller fragments without spin. Its barriers differed from our DFT code's by a mean 0.004 eV (0.6% of their mean size), and by at most 0.03."], "outcome": "The top is a saddle that was converged on DFT's forces, with a negative curvature along its mode. DFT relaxations from its two sides gave the structures before and after it. Those could stop at 0.05 eV/Å, so either may be a shelf and no true minimum. The saddle's mode hardly changes the reacting C–H distance, so it's mainly another motion, such as a turn, a slide or an approach to the slab.", "top_above_the_reactants_eV": {"rev-vdW-DF2": 0.16, "r²SCAN+rVV10": 0.21, "optB88-vdW": 0.12, "RPBE": 0.06, "range": "0.15 eV, 109% of their mean size (0.09 eV without RPBE)"}, "reaction_energy_eV": {"rev-vdW-DF2": -0.82, "r²SCAN+rVV10": -0.92, "optB88-vdW": -0.81, "RPBE": -0.88, "range": "0.11 eV, 13% of their mean size (0.11 eV without RPBE)", "signs": "agree"}, "rates": {"about": "By transition-state theory, at kT/h over the highest in free energy of the top and the two sides, with no tunnelling, diffusion or count of equivalent paths. Where two fragments meet, a constant is per site, and is to be multiplied by both coverages. The adsorbate's atoms vibrate harmonically on a rigid slab, with imaginary modes and those under 50 cm⁻¹ raised to that, which understates the entropy of what is loosely bound.", "°C": [200, 300, 400], "forward": {"rev-vdW-DF2_zero_point_change_to_the_top_eV": -0.03, "rev-vdW-DF2_prefactor_over_the_top_at_300_°C_per_s": "3.2e+13", "log10_rate_constant_per_s": {"rev-vdW-DF2": [12.0, 12.3, 12.6], "r²SCAN+rVV10": [11.4, 11.9, 12.2], "optB88-vdW": [12.5, 12.7, 12.9], "RPBE": [13.0, 13.1, 13.1], "range": [1.6, 1.2, 0.9], "range_without_RPBE": [1.1, 0.8, 0.7]}}, "backward": {"rev-vdW-DF2_zero_point_change_to_the_top_eV": 0.07, "rev-vdW-DF2_prefactor_over_the_top_at_300_°C_per_s": "1.9e+12", "log10_rate_constant_per_s": {"rev-vdW-DF2": [1.1, 3.1, 4.4], "r²SCAN+rVV10": [-0.5, 1.7, 3.3], "optB88-vdW": [1.7, 3.6, 4.9], "RPBE": [1.4, 3.3, 4.6], "range": [2.2, 1.9, 1.6], "range_without_RPBE": [2.2, 1.9, 1.6]}}}, "in_rev-vdW-DF2": {"apart": {"CH3CH*": "C to 1 Al and 2 Ru; C to 1 Ru; H to 1 Ru", "CH3C*": "C to 2 Al and 2 Ru", "H*": "H to 2 Ru"}, "along_the_path": {"before": {"eV_against_the_top_on_the_structures_mesh": -0.04, "parting_C1–H2_Å": 1.11, "bonded": "C to 2 Ru"}, "top": {"eV_against_the_top_on_the_structures_mesh": 0.0, "parting_C1–H2_Å": 1.13, "bonded": "C to 1 Al and 2 Ru"}, "after": {"eV_against_the_top_on_the_structures_mesh": -0.98, "parting_C1–H2_Å": 2.97, "bonded": "C to 1 Al and 2 Ru; H to 2 Ru"}}, "at_the_top": {"bonds_to_the_slab_Å": {"C1–Ru(s)": [2.05, 2.09], "C1–Al(s)": [2.43]}, "own_bonds_Å": {"C1–H2": 1.13, "C1–C3": 1.52, "C3–H4": 1.1, "C3–H5": 1.11, "C3–H6": 1.1}, "bader_charge_e": -0.49, "bader_charges_e": {"C1": -0.52, "H2": -0.0, "C3": 0.0, "H4": 0.02, "H5": -0.01, "H6": 0.03}, "work_function_eV": {"clean": 4.91, "with_it": 4.59}, "d_band_centre_of_the_bonded_atoms_when_clean_eV": -0.83, "largest_move_of_a_slab_atom_Å": 0.14, "wavenumbers_cm-1": "179i 82 134 186 300 406 500 910 949 988 1168 1339 1391 1417 2592 2871 2939 2967", "structure_Å": "C1 0.00 0.00 1.52; H2 -0.45 0.96 1.93; C3 0.64 -0.72 2.71; H4 1.25 -0.01 3.30; H5 1.29 -1.57 2.41; H6 -0.14 -1.13 3.37; Al(s) 1.53 -1.04 -0.06; Ru(s) -1.11 -0.99 0.11; Ru(s) 0.65 1.38 0.09"}}, "run_times": ["a search for a fragment's poses with the learned potential PET-MAD (70 atoms): 181 s on 16 vCPUs (Intel Xeon).", "a search for a step's saddles with the learned potential PET-MAD (70 atoms): 1,209 s on 16 vCPUs (Intel Xeon).", "rev-vdW-DF2 search for a saddle and its ends in our DFT code, with the learned potential PET-MAD choosing the steps, 2 runs (70 atoms): 315 to 595 s each on 16 vCPUs (AMD EPYC).", "rev-vdW-DF2 relaxation of a slab in our DFT code (64 atoms): 22 s on 16 vCPUs (AMD EPYC).", "rev-vdW-DF2 single point on a slab in our DFT code, with a search for lower electronic states, 3 runs (64 to 70 atoms): 40 to 566 s each on 16 vCPUs (AMD EPYC, Intel Xeon).", "r²SCAN+rVV10 single point on a slab in our DFT code, with a search for lower electronic states, 2 runs (64 to 70 atoms): 60 to 91 s each on 16 vCPUs (AMD EPYC).", "optB88-vdW single point on a slab in our DFT code, with a search for lower electronic states, 2 runs (64 to 70 atoms): 46 to 61 s each on 16 vCPUs (Intel Xeon).", "RPBE single point on a slab in our DFT code, with a search for lower electronic states, 2 runs (64 to 70 atoms): 22 to 27 s each on 16 vCPUs (AMD EPYC, Intel Xeon).", "searches for saddles and their ends with a learned potential, and not DFT (70 atoms): 20 s on one shared H100.", "rev-vdW-DF2 force constants of an adsorbate by finite differences in our DFT code (70 atoms): 560 s on 16 vCPUs (Intel Xeon)."]}